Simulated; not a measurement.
{"formula": "U2ZrS5", "space_group": "Pnma", "property": "lattice thermal conductivity", "of": {"temperature_K": 300}, "method": {"name": "the phonons' Boltzmann equation with three-phonon, four-phonon and isotope scattering but none by electrons or spins, and wave-like tunnelling between branches, on forces from r²SCAN", "program": "The DFT code, phono3py 4.13 and FourPhonon 1.3, with our own scripts for the force constants", "known_error": "In our test of r²SCAN near 300 K on 44 crystals that are bonded in three dimensions, it lay typically 13% above single crystals' measured values and 50% above polycrystals', and one in ten was off by a factor of 2. None of those was a metal or a magnet, or held hydrogen."}, "notes": ["The crystal is taken as perfectly ordered, and any mixing of its elements on one kind of site, as in a solid solution, would usually lower the conductivity, and greatly if their masses differ widely.", "The conductivity is a mean over directions, for the perfect lattice as it is at 0 K, whether or not that survives to this temperature.", "The force constants were fitted to the forces in 46 randomly displaced supercells, without the long-range forces of Born charges, which need a gap.", "The forces are those of the ferromagnetic state that was calculated, at 0 K. Heat that the spins carry is left out, and so is their scattering of phonons. That scattering would lower the lattice's part, above all where the spins are disordered.", "In r²SCAN the crystal has no gap, or one of under 0.1 eV. Heat that electrons carry, which is most of a good metal's, is left out, and so is their scattering of phonons. In our test, InAs, InSb and black phosphorus, whose calculated gaps are under 0.1 eV, came within 13% of their measured conductivities. Cu, TiC and θ-TaN came within 15% of the lattice's part in published calculations that have that scattering, but W was 4 times as high. Al was about 2 to 3.5 times as high as published even without it. TiN, HfN, TaC and NbC, which were checked for their high values, were 4 to 9 times as high as published lattice parts.", "The strongest bonds set the cubic forces' share, which says little of a loosely held atom.", "The carriers' medians are weighted by the heat that each mode carries, and that of the free path needn't be the product of the other two. These medians follow whichever modes still carry the heat, so more scattering can raise them.", "Branches are counted from the lowest at each wavevector.", "The phonons' mesh has 175 wavevectors, and a listed mode's share of the heat is that of all its equivalent wavevectors together. The modes nearest Γ also stand for the longer waves that the mesh misses, so their shares, and those of the lowest frequencies, depend on the mesh.", "Tunnelling between branches is in the conductivity, and is left out of the shares of the heat and of the medians.", "The heat capacity and the diffusivity too are the vibrations' alone.", "The supercells' electrons are smeared by 0.2 eV, which weakens any anomaly that comes from the Fermi surface.", "Wavevectors q are in the reciprocal axes of the conventional cell.", "The vibrations are calculated without spin–orbit coupling, which can shift them with such heavy atoms.", "The remaining notes are on the crystal's structure and ground state.", "A partly filled 5f shell has several states in r²SCAN, and a calculation can end in one that is up to 0.1 eV per atom above the lowest, with another gap and another ranking of the magnetic orders.", "The ground state's moments on uranium are the spins alone, without the orbital moments that spin–orbit coupling brings. The real moments on uranium, and their order, may be quite different, or they may vanish.", "r²SCAN puts the filled 5f levels of uranium too high and the empty ones too low, which can close a gap, and then makes its magnetic order unreliable.", "r²SCAN can give a metal moments that are too large, or that the real one lacks, and can choose the wrong order."], "caution": "The crystal's structure or ground state is in some doubt; see the notes after the results.", "values": {"conductivity_W_per_m_K": 2.3, "conductivity_by_axis_W_per_m_K": {"a": 1.7, "b": 3.0, "c": 2.2}, "isotopically_pure_conductivity_W_per_m_K": 2.3, "conductivity_in_100_nm_grains_W_per_m_K": 1.5, "conductivity_by_axis_within_one_100_nm_grain_W_per_m_K": {"a": 1.1, "b": 2.1, "c": 1.4}, "frequency_below_which_heat_is_carried_in_100_nm_grains_cm-1": {"50%": 45, "90%": 119}, "percent_of_heat_by_the_lowest_three_branches_in_100_nm_grains": 58, "lattice_thermal_diffusivity_mm2_per_s": 1.3, "isochoric_heat_capacity_MJ_per_m3_K": 1.8, "heat_carriers": {"median_free_path_nm": 41, "median_speed_km_per_s": 2.1, "median_lifetime_ps": 17, "percent_of_heat_capacity_that_carries_half_the_heat": 0.59}, "frequency_below_which_heat_is_carried_cm-1": {"50%": 37, "90%": 102}, "percent_of_heat_by_frequency_cm-1": {"0 to 40": 52, "40 to 60": 26, "60 to 80": 6, "80 to 100": 4, "100 to 120": 5, "120 to 140": 1, "140 to 160": 1, "over 160": 4}, "percent_of_heat_by_branch": {"1": 27, "2": 21, "3": 23, "4": 5, "5": 2, "6": 0, "7 to 96": 22}, "modes_that_carry_the_most_heat": [{"branch": 3, "at": "q = (1/5, 0, 0)", "equivalent_wavevectors": 2, "frequency_cm-1": 22, "speed_km_per_s": 3.5, "lifetime_ps": 66, "percent_of_heat": 3.7}, {"branch": 3, "at": "q = (0, 0, 1/7)", "equivalent_wavevectors": 2, "frequency_cm-1": 27, "speed_km_per_s": 4.0, "lifetime_ps": 41, "percent_of_heat": 3.7}, {"branch": 3, "at": "q = (1/5, 1/5, 0)", "equivalent_wavevectors": 4, "frequency_cm-1": 44, "speed_km_per_s": 3.7, "lifetime_ps": 22, "percent_of_heat": 3.6}, {"branch": 3, "at": "q = (0, 1/5, 0)", "equivalent_wavevectors": 2, "frequency_cm-1": 36, "speed_km_per_s": 3.8, "lifetime_ps": 31, "percent_of_heat": 3.5}, {"branch": 3, "at": "q = (1/5, 0, 1/7)", "equivalent_wavevectors": 4, "frequency_cm-1": 33, "speed_km_per_s": 3.2, "lifetime_ps": 31, "percent_of_heat": 3.0}, {"branch": 3, "at": "q = (0, 1/5, 1/7)", "equivalent_wavevectors": 4, "frequency_cm-1": 46, "speed_km_per_s": 3.7, "lifetime_ps": 17, "percent_of_heat": 2.6}, {"branch": 1, "at": "q = (1/5, 0, 1/7)", "equivalent_wavevectors": 4, "frequency_cm-1": 21, "speed_km_per_s": 2.4, "lifetime_ps": 45, "percent_of_heat": 2.4}, {"branch": 1, "at": "q = (1/5, 1/5, 1/7)", "equivalent_wavevectors": 8, "frequency_cm-1": 25, "speed_km_per_s": 2.0, "lifetime_ps": 30, "percent_of_heat": 2.3}], "heat_capacity_weighted_anharmonic_linewidth_percent_of_frequency": 1.9, "cubic_forces_at_classical_thermal_displacements_percent_of_harmonic": 17, "four_phonon_percent_of_heat_carrying_phonons_scattering": 4, "tunnelling_percent_of_conductivity": 7}, "structure": {"cell": {"a": 11.658, "b": 7.863, "c": 7.397}, "sites": [["U", "8d", 0.1783, 0.0006, 0.03], ["Zr", "4c", 0.4945, 0.25, 0.0766], ["S", "4c", 0.2075, 0.25, 0.3167], ["S", "4c", 0.3168, 0.25, 0.8401], ["S", "4c", 0.4973, 0.25, 0.4463], ["S", "8d", 0.0885, 0.0367, 0.6647]], "relaxed_in": "r²SCAN", "starting_structure": "a calculated one from the Materials Project"}, "ground_state": {"method": "r²SCAN", "program": "dft", "energy_above_hull_meV_per_atom": 0, "magnetic_order": "ferromagnetic", "kind_of_order_is_decided_in_this_method": false}, "notes_on_the_results": {"notes": ["The conductivity would be 4% higher without four-phonon scattering, and unchanged in the relaxation-time approximation.", "Our own correction for the longest sound waves, which phono3py's mesh samples poorly, gives 16% of the conductivity.", "The grains' walls are taken to scatter every phonon. The conductivity in grains includes 0.17 W/(m K) of tunnelling, which was calculated again with the walls' scattering added to the modes' widths. The values by axis within one grain include tunnelling.", "Tunnelling isn't calculated again for the mean values without four-phonon scattering and with one isotope of each element, but is held at 0.17 W/(m K).", "By the fitted force constants, the lowest optical mode at Γ is 46 cm⁻¹, moving the atoms mostly along c, with 91% of its kinetic energy on U; and the lowest mode of the waves that double the cell, at q = (1/2, 0, 0), is 29 cm⁻¹, moving the atoms mostly along c, with 75% of its kinetic energy on U and 17% on S. Under 40 cm⁻¹ the fit can be off by tens of cm⁻¹, and can hide a weak instability. A mode can be low because its atoms are heavy, so these shares needn't show which atom is held most loosely.", "A separate calculation of its harmonic spectrum, by frozen waves, found no imaginary mode at its own wavevectors.", "The remaining notes are on the crystal's structure and ground state.", "The magnetic order is undecided, since the lowest states are too close to rank with confidence.", "The ground state's bands, in r²SCAN, touch or overlap only slightly, and that functional can close a real gap.", "Spin–orbit coupling takes the ground state's density of states at the Fermi level from 0.09 to 0.14 per eV per atom."]}, "run_times": {"this_property": ["Drawing of randomly displaced supercells: 3 s on 4 vCPUs (AMD EPYC).", "r²SCAN single point, 41 runs (spin-polarised): from 11 min (96 atoms, 12 k-points) to 54 min (160 atoms, 8 k-points) on 16 vCPUs, summing to 19 h.", "r²SCAN single point, 9 runs (160 atoms, spin-polarised): from 18 min (2×2×2 k-mesh) to 37 min (8 k-points) on 32 vCPUs (Intel Xeon), summing to 4.2 h.", "phono3py and FourPhonon, phonon Boltzmann transport with three-phonon scattering and randomly sampled four-phonon processes, after a fit of force constants to given forces (32 atoms, 175 three-phonon q-points): 6.8 min on 16 vCPUs (AMD EPYC).", "Together these used 435 vCPU-hours."]}}